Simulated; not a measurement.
{"film": "organosilicate glass (SiCOH) with one methyl group to three Si", "guest": "Pb", "method": "Plane-wave PAW DFT in our DFT code, at Γ, in fixed periodic cells with one added atom of the guest. Many starts were proposed by a learned potential, and r²SCAN found every structure here, with a cutoff of 330 eV, coarse grids and a held total spin. Energies are single points at those structures, with a free spin and the program's search for lower electronic states, in r²SCAN, r²SCAN+rVV10 and PBEsol at 570 eV, and in HSE06 and DD-PBE0 at 510 eV. (The cutoffs are smooth, and the program's warnings quote their upper ends, 10% higher.) Another method may prefer another site, spin or path than r²SCAN's. DD-PBE0 is PBE0 with 1/ε∞ of exact exchange, here 0.48. A full shell with a wide gap was tested for a magnetic state only in r²SCAN. There is no spin–orbit coupling, and no thermal or zero-point term. A cell's highest filled and lowest empty Kohn–Sham levels are given where they lie at the guest, shifted for its images, which can put them outside the gap.", "cells": "The film is modelled by 5 periodic cells, with no surface, which were chosen from 12 for a low energy and a wide gap. Each was built from chosen groups, with no dangling bond, by Wooten, Winer and Weaire's bond switching on our own rough springs, at a chosen 1.72 g/cm³, so its chemistry is assumed, and a deposited film has more defects. The learned potential PET-MAD-S 1.6 then relaxed each, with or without a brief anneal, and kept whichever of 60 or more local disturbances lowered it, and r²SCAN+rVV10 relaxed it to zero stress. This record uses 3 of them.", "check_against_measurements": "We found no measured energy of solution or charge level to check these against. Ten ions' bonds in silica, two silicate glasses and As₂Se₃ were a mean of 3.7% from those in X-ray absorption, and mostly too long, which missed our mark of 3%. The measured ions have compensating charges nearby, which these lack, and six are in a glass of another composition.", "known_errors": "Cells scatter by a median 0.14 eV, and in 10 trials another seed's first search moved the stablest energy by a mean of 0.15 eV (each about 6% of a typical one), and at worst by 0.65 eV. In cells four times as large, 9 energies at charge +1 moved by a mean of 0.02 eV (about 1%), 16 at +2 by 0.10 eV (2%), and 10 at higher charges by 0.25 eV (5%), and at worst by 0.53 eV. About a tenth of charged sites have a potential that is centred away from the guest, and can be further off. VASP's r²SCAN, at the same structures, differed from 21 energies of solution by a mean of 0.04 eV (1.5%). A search twice as hard found a site over 0.1 eV lower for 16 of 81 charges, and ended that much higher for 3. Real films have rarer and deeper sites, and other defects, than a few small cells do, and their density may differ.", "film_alone": {"atoms_in_a_cell": {"Si": 30, "C": 10, "O": 55, "H": 30}, "density_g_per_cm3": 1.79, "r²SCAN_permittivity_at_Γ_as_a_median_of_three_cells": {"static": 3.27, "optical": 2.07}, "gap_at_Γ_eV": {"r²SCAN": 6.36, "r²SCAN+rVV10": 6.22, "PBEsol": 5.68, "HSE06": 7.25, "DD-PBE0": 10.12}}, "definitions": "An energy of solution is that of moving one atom from its own crystal (fcc Pb, relaxed in each semilocal method on a dense mesh), or from the vacuum, to the lowest site found in a cell. Any electrons go to or from the middle of that method's gap. A real contact sets another Fermi level, and each eV higher adds the charge × 1 eV, so a negative energy needn't mean that the metal dissolves. A charge is the whole cell's, and needn't be the guest's oxidation state. Its images are corrected by Kumagai and Oba's scheme. Charges from 0 to +2 were tried. A learned potential relaxed over 100 starts in a cell, in its voids and its bonds, and at each charge r²SCAN relaxed the lowest few and some others. The guest replaces no atom, so a slow reaction with the film could end lower. A charge has values only if r²SCAN leaves no loose electron, hole or spin in the film in at least half of the cells, though the film's own bonds may take up or give a pair of electrons. A level under 0 or over the gap lies in a band. Two of the film's atoms count as bonded up to 0.33 Å over their covalent radii's sum, unless both are Si, Ge, B or P and they share two or more N, O or C neighbours. A bond is listed as broken or made only if their distance also changes by over 0.5 Å, and a metal's contacts with metals, Si or Ge aren't listed.", "stablest_charge_at_mid-gap": {"r²SCAN": "+1", "r²SCAN+rVV10": "+1", "PBEsol": "+1", "HSE06": "+1", "DD-PBE0": "+1"}, "its_mean_energy_of_solution_eV": {"from_its_crystal": {"r²SCAN": 2.04, "r²SCAN+rVV10": 1.91, "PBEsol": 2.38}, "from_the_free_atom": {"r²SCAN": -0.78, "r²SCAN+rVV10": -1.19, "PBEsol": -0.97, "HSE06": -0.79, "DD-PBE0": -1.01}}, "references'_moments_μB": {"the_free_atom": 2.0}, "mean_charge_levels_over_the_valence_edge_eV": {"r²SCAN": {"+2/+1": 2.22, "+1/0": 3.45}, "r²SCAN+rVV10": {"+2/+1": 2.26, "+1/0": 3.48}, "PBEsol": {"+2/+1": 2.21, "+1/0": 3.01}, "HSE06": {"+2/+1": 2.91, "+1/0": 4.14}, "DD-PBE0": {"+2/+1": 4.51, "+1/0": 5.95}}, "methods_agree_on": {"the_stablest_charge": true, "the_sign_from_its_crystal": true, "the_sign_from_the_free_atom": true}, "by_charge": {"0": {"mean_from_its_crystal_eV": {"r²SCAN": 2.31, "r²SCAN+rVV10": 2.28, "PBEsol": 2.55}, "mean_from_the_free_atom_eV": {"r²SCAN": -0.51, "r²SCAN+rVV10": -0.82, "PBEsol": -0.8, "HSE06": -0.27, "DD-PBE0": -0.13}, "r²SCAN_lowest_sites": {"cell 1": {"from_its_crystal_eV": 2.27, "film's_bonds_changed": {"broken": {"C–H": 1}}, "neighbours_Å": "H 1.86, C 2.35, O 2.59", "guest's_Bader_charge_e": 0.86, "cell's_moment_μB": 0, "highest_filled_level": {"over_the_film's_valence_edge_eV": 2.2, "share_on_the_guest": 0.38}, "lowest_empty_level": {"over_the_film's_valence_edge_eV": 5.56, "share_on_the_guest": 0.5}, "atoms_within_3.6_Å_of_the_guest_xyz": "H 1.27 0.68 -1.17; C 1.46 -1.70 0.72; O -0.51 -1.66 -1.92; H 0.80 -2.54 0.97; H 1.93 -1.36 1.64; H -0.06 -1.51 2.75; Si 2.68 -2.17 -0.53; H 2.23 2.69 -0.26; O 2.12 -1.96 -2.05; O -3.04 -1.50 -1.04; H -0.82 -0.12 3.50"}, "cell 2": {"from_its_crystal_eV": 2.37, "film's_bonds_changed": {"broken": {"C–H": 1}}, "neighbours_Å": "H 1.88, C 2.36", "guest's_Bader_charge_e": 0.88, "cell's_moment_μB": 0, "highest_filled_level": {"over_the_film's_valence_edge_eV": 2.31, "share_on_the_guest": 0.36}, "lowest_empty_level": {"over_the_film's_valence_edge_eV": 5.6, "share_on_the_guest": 0.47}, "atoms_within_3.6_Å_of_the_guest_xyz": "H -0.73 -1.54 0.80; C 2.16 -0.90 0.29; O 1.26 0.67 2.38; H 2.83 -0.39 -0.40; H 2.16 -1.97 0.11; H -0.15 -1.57 -2.63; Si 2.45 -0.43 2.02; O -0.67 2.33 2.14; H -1.46 -0.41 -2.91; O 1.15 1.19 -2.92; H -3.18 -0.12 -1.33; C -0.63 -0.94 -3.38"}, "cell 3": {"from_its_crystal_eV": 2.27, "film's_bonds_changed": {"broken": {"C–H": 1}}, "neighbours_Å": "H 1.85, C 2.34", "guest's_Bader_charge_e": 0.85, "cell's_moment_μB": 0, "highest_filled_level": {"over_the_film's_valence_edge_eV": 2.17, "share_on_the_guest": 0.41}, "lowest_empty_level": {"over_the_film's_valence_edge_eV": 5.53, "share_on_the_guest": 0.55}, "atoms_within_3.6_Å_of_the_guest_xyz": "H 0.70 0.53 1.62; C -0.96 2.09 -0.44; O -2.23 -0.54 1.50; H -1.12 2.06 -1.51; H -1.94 2.05 0.05; O 3.17 1.54 0.09"}}}, "+1": {"mean_from_its_crystal_eV": {"r²SCAN": 2.04, "r²SCAN+rVV10": 1.91, "PBEsol": 2.38}, "mean_from_the_free_atom_eV": {"r²SCAN": -0.78, "r²SCAN+rVV10": -1.19, "PBEsol": -0.97, "HSE06": -0.79, "DD-PBE0": -1.01}, "r²SCAN_lowest_sites": {"cell 1": {"from_its_crystal_eV": 1.98, "charge_correction_in_that_eV": 0.48, "film's_bonds_changed": "none", "neighbours_Å": "O 2.58, O 2.68", "guest's_Bader_charge_e": 0.87, "cell's_moment_μB": 1.0, "guest's_Hirshfeld_moment_μB": 0.78, "highest_filled_level": {"over_the_film's_valence_edge_eV": 2.28, "share_on_the_guest": 0.7}, "lowest_empty_level": {"over_the_film's_valence_edge_eV": 3.74, "share_on_the_guest": 0.57}, "atoms_within_3.6_Å_of_the_guest_xyz": "O 1.88 -0.76 -1.59; O 0.73 2.53 0.52; O 1.78 1.76 -1.66; O -1.68 -2.73 0.65; H -1.53 1.58 2.46; O 0.30 -2.40 2.30; H -2.97 -0.82 -1.37; Si 2.10 2.67 -0.36; Si 2.45 0.52 -2.47; Si 2.47 -2.26 -1.25; H -2.14 2.62 1.16; H -1.96 -1.99 -2.23"}, "cell 2": {"from_its_crystal_eV": 2.01, "charge_correction_in_that_eV": 0.46, "film's_bonds_changed": "none", "neighbours_Å": "O 2.52, O 2.54", "guest's_Bader_charge_e": 0.86, "cell's_moment_μB": 1.0, "guest's_Hirshfeld_moment_μB": 0.75, "highest_filled_level": {"over_the_film's_valence_edge_eV": 2.23, "share_on_the_guest": 0.68}, "lowest_empty_level": {"over_the_film's_valence_edge_eV": 3.63, "share_on_the_guest": 0.55}, "atoms_within_3.6_Å_of_the_guest_xyz": "O 1.62 1.72 -0.87; O -0.06 0.87 2.39; O 1.62 -0.29 -2.52; H -2.60 -1.70 -0.95; O 1.86 -0.83 2.72; Si 2.49 1.00 -2.11; H -1.05 -1.79 -2.72; H 0.23 -2.88 -2.14; Si -1.38 1.79 2.79"}, "cell 3": {"from_its_crystal_eV": 2.13, "charge_correction_in_that_eV": 0.49, "film's_bonds_changed": "none", "neighbours_Å": "O 2.48, O 2.56", "guest's_Bader_charge_e": 0.85, "cell's_moment_μB": 1.0, "guest's_Hirshfeld_moment_μB": 0.79, "highest_filled_level": {"over_the_film's_valence_edge_eV": 2.25, "share_on_the_guest": 0.69}, "lowest_empty_level": {"over_the_film's_valence_edge_eV": 3.81, "share_on_the_guest": 0.59}, "atoms_within_3.6_Å_of_the_guest_xyz": "O 0.53 0.04 -2.42; O -1.53 -1.90 -0.77; H 1.47 0.84 2.34; H 2.32 -0.60 1.72; O 2.05 2.01 -1.62; O -1.06 -2.71 1.61; C 2.18 0.04 2.58; Si -1.05 -3.25 0.07; Si 1.96 0.82 -2.74; Si -2.72 -1.41 -1.80; O 0.51 -3.52 -0.37"}}}, "+2": {"mean_from_its_crystal_eV": {"r²SCAN": 3.0, "r²SCAN+rVV10": 2.76, "PBEsol": 3.01}, "mean_from_the_free_atom_eV": {"r²SCAN": 0.18, "r²SCAN+rVV10": -0.33, "PBEsol": -0.34, "HSE06": -0.07, "DD-PBE0": -0.46}, "r²SCAN_lowest_sites": {"cell 1": {"from_its_crystal_eV": 3.02, "charge_correction_in_that_eV": 1.81, "film's_bonds_changed": "none", "neighbours_Å": "O 2.43, O 2.43, O 2.50, O 2.56", "guest's_Bader_charge_e": 1.53, "cell's_moment_μB": 0, "lowest_empty_level": {"over_the_film's_valence_edge_eV": 2.34, "share_on_the_guest": 0.52}, "atoms_within_3.6_Å_of_the_guest_xyz": "O -0.74 1.10 -2.04; O 2.27 -0.80 -0.36; O 0.03 -1.25 -2.17; O 1.83 1.54 -0.91; H -1.30 -2.14 1.34; O 1.47 -0.50 2.50; H -3.03 0.25 0.77; O 0.36 1.82 2.58; Si 3.12 0.59 -0.55; Si -0.57 -0.09 -3.18; O -0.99 -0.31 3.25; Si 0.45 0.42 3.40; Si 2.55 -2.43 -0.23; H -1.81 3.04 0.17; H -0.29 -3.47 0.68"}, "cell 2": {"from_its_crystal_eV": 2.86, "charge_correction_in_that_eV": 1.79, "film's_bonds_changed": "none", "neighbours_Å": "O 2.48, O 2.56, O 2.67, O 2.69", "guest's_Bader_charge_e": 1.54, "cell's_moment_μB": 0, "lowest_empty_level": {"over_the_film's_valence_edge_eV": 2.54, "share_on_the_guest": 0.55}, "atoms_within_3.6_Å_of_the_guest_xyz": "O 1.11 1.28 1.81; O -1.29 0.58 2.14; O 1.60 1.49 -1.54; O 0.92 -2.21 1.23; O -1.61 -1.87 1.40; O -1.79 0.60 -2.12; O 0.46 -0.48 -2.82; O -0.65 2.64 -1.03; Si -0.07 1.27 3.00; Si 1.87 0.34 -2.71; Si -2.39 -0.68 2.19; H -0.65 -2.98 -1.31; Si -0.51 -3.08 1.17; Si 0.87 2.98 -1.56; Si -1.98 2.23 -1.91; Si -1.05 -0.14 -3.40"}, "cell 3": {"from_its_crystal_eV": 3.11, "charge_correction_in_that_eV": 1.87, "film's_bonds_changed": "none", "neighbours_Å": "O 2.46, O 2.56, O 2.62, O 2.71", "guest's_Bader_charge_e": 1.54, "cell's_moment_μB": 0, "lowest_empty_level": {"over_the_film's_valence_edge_eV": 2.47, "share_on_the_guest": 0.52}, "atoms_within_3.6_Å_of_the_guest_xyz": "O 1.33 -0.33 2.04; O -1.87 0.14 1.75; O -0.96 -2.31 -0.75; O -2.59 -0.40 -0.69; H 0.09 1.74 -2.20; O 2.31 -1.06 -1.51; O 0.01 2.85 0.96; H -1.59 2.04 -1.62; C -0.62 2.50 -1.84; Si -2.24 -1.70 -1.66; Si -3.22 0.17 0.72; Si 2.78 0.52 1.90; H -1.00 -0.24 -3.25; O 3.48 0.05 0.53; O 2.34 2.05 1.74"}}}}, "doubts": ["The cells are too small for a higher charge, which may be stabler."], "run_times": ["the guest's starting places, by geometry alone, 3 runs: 12 to 19 s each on 4 vCPUs (AMD EPYC 9755).", "relaxations with a learned potential, and not DFT, 18 runs (126 atoms): 3 to 26 s each on one shared H100.", "relaxations at each charge, in r²SCAN at the searches' cutoff, in our DFT code, 3 runs (126 atoms): 91 to 124 s each on one H100.", "single points in r²SCAN, then r²SCAN+rVV10, then PBEsol, with the search for lower states, in our DFT code, 12 runs (125 to 126 atoms): 50 to 267 s each on 8 vCPUs (AMD EPYC, AMD EPYC 9755, Intel Xeon).", "single points in HSE06, then DD-PBE0, with the search for lower states, in our DFT code, 3 runs (125 atoms): 14 to 23 s each on one H200.", "single points in HSE06, then DD-PBE0, with the search for lower states, in our DFT code, 9 runs (126 atoms): 15 to 63 s each on one H100.", "relaxations of the film with the guest taken out, in r²SCAN at the searches' cutoff, in our DFT code, 3 runs (125 atoms): 159 to 353 s each on 4 vCPUs (AMD EPYC 9755).", "the free atom in r²SCAN, in our DFT code (1 atoms): 520 s on 8 vCPUs (AMD EPYC).", "the free atom in r²SCAN+rVV10, in our DFT code (1 atoms): 533 s on 8 vCPUs (AMD EPYC).", "the free atom in PBEsol, in our DFT code (1 atoms): 472 s on 8 vCPUs (AMD EPYC).", "the free atom in HSE06, in our DFT code (1 atoms): 110 s on 8 vCPUs (AMD EPYC).", "the free atom in DD-PBE0, in our DFT code (1 atoms): 151 s on 8 vCPUs (Intel Xeon).", "the guest's own crystal, relaxed in r²SCAN, in our DFT code (1 atoms): 16 s on 8 vCPUs (AMD EPYC).", "the guest's own crystal, relaxed in r²SCAN+rVV10, in our DFT code (1 atoms): 16 s on 8 vCPUs (AMD EPYC).", "the guest's own crystal, relaxed in PBEsol, in our DFT code (1 atoms): 12 s on 8 vCPUs (AMD EPYC)."]}